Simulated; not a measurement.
{"formula": "Rb2SrZn3F12", "space_group": "R-3m", "property": "magnetocrystalline anisotropy and orbital moments", "method": {"name": "r²SCAN with spin–orbit coupling, by second variation with a local stand-in for r²SCAN's exchange–correlation kernel in the spins' response", "program": "dft", "known_error": "On 20 ferromagnetic metals in our tests, given their measured structures and orders, it had the measured easy direction for 15 and the anisotropy constant within a factor of two for 10, but another order can reverse its sign."}, "notes": ["These values belong to the calculated collinear order, which may well not be the real one, and another order would have others.", "The finest k-mesh has 1,400 points, with 152 empty bands and a smearing of 0.1 eV.", "An element's sites are numbered as they come in the structure.", "The remaining notes are on the crystal's structure and ground state.", "Without a U, r²SCAN can turn an insulating oxide or halide with moments into a metal.", "r²SCAN can give a metal moments that are too large, or that the real one lacks, and can choose the wrong order."], "caution": "The crystal's structure or ground state is in some doubt; see the notes after the results.", "values": {"anisotropy_constant_MJ_per_m3": null}, "structure": {"cell": {"a": 7.513, "c": 16.692}, "sites": [["Rb", "6c", 0, 0, 0.3917], ["Sr", "3a", 0, 0, 0], ["Zn", "9d", 0.5, 0, 0.5], ["F", "18h", 0.1258, 0.8742, 0.1491], ["F", "18h", 0.1528, 0.8472, 0.7211]], "relaxed_in": "r²SCAN", "starting_structure": "a calculated one from the Alexandria database"}, "ground_state": {"method": "r²SCAN", "program": "dft", "energy_above_hull_meV_per_atom": 19, "magnetic_order": "ferromagnetic", "kind_of_order_is_decided_in_this_method": false}, "notes_on_the_results": {"notes": ["None of the figures below is given as a value, since it is an oxide or a halide that comes out as a metal, which is often false and then spoils the anisotropy.", "Spin–orbit coupling is added to the collinear state by second variation. In r²SCAN the spin moments within atomic spheres are Zn 0.22, F1 0.10, F2 0.13 μB. The net spin moment gives μ₀M = 0.09 T.", "The easy axis comes out as c. Spins at right angles to it, along a, cost 0.0381 meV per magnetic atom more, so K = 0.067 MJ/m³.", "Orbital moments within atomic spheres, in second variation, with the spins along c and then along a, and positive where parallel to the atom's spin: Zn 0.007 and 0.021 μB.", "The remaining notes are on the crystal's structure and ground state.", "The magnetic order is undecided, since the lowest states are too close to rank with confidence.", "The ground state's Fermi level lies about 0.3 eV below a gap of about 5.9 eV, with 2 holes between them for every 18 atoms."]}, "run_times": {"this_property": ["r²SCAN single point with force-theorem magnetic anisotropy, 2 runs (18 atoms, 175 k-points, spin-polarised): 1.9 min and 4.2 min (1,400-point k-mesh for the non-self-consistent bands) on 16 vCPUs.", "pymatgen, Ewald sums of magnetic dipoles: 1 s on 4 vCPUs (AMD EPYC).", "Together these used 98 vCPU-minutes."]}}